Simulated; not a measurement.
{"formula": "Zr2Mn2In", "space_group": "Cmmm", "property": "Bader charges", "method": {"name": "r²SCAN, with Bader's analysis of the density", "program": "our DFT code", "known_error": "In our tests on over 100 crystals, our DFT code's and VASP's mean charges of an element differed by 0.01 e in the median, and by about 0.3 e at most, in perchlorates, where our DFT code's match a calculation with all the electrons."}, "notes": ["A Bader charge is not an oxidation state: in a salt it's usually smaller, and in an alloy it also counts how the atoms share the space.", "Our own script averages the atoms' charges, and gives any maximum of the density on a bond between two like atoms of a non-metal or metalloid to those atoms.", "Electrons between the atoms, as in an electride, count as an atom's unless the density has a maximum there.", "The remaining notes are on the crystal's structure and ground state.", "r²SCAN can give a metal moments that are too large, or that the real one lacks, and can choose the wrong order.", "r²SCAN's large moments on Mn made several metals' volumes over 5% too large in our tests."], "caution": "The crystal's structure or ground state is in some doubt; see the notes after the results.", "values": {"mean_charges_e": {"Zr": 0.96, "Mn": -0.51, "In": -0.9}, "mean_basin_volumes_Å3": {"Zr": 17.8, "Mn": 18.3, "In": 26.1}}, "structure": {"cell": {"a": 4.567, "b": 14, "c": 3.078}, "sites": [["Zr", "4i", 0, 0.1208, 0], ["Mn", "4j", 0, 0.2984, 0.5], ["In", "2c", 0.5, 0, 0.5]], "relaxed_in": "r²SCAN", "starting_structure": "a calculated one from the Alexandria database"}, "ground_state": {"method": "r²SCAN", "program": "our DFT code", "energy_above_hull_meV_per_atom": 129, "magnetic_order": "ferromagnetic", "kind_of_order_is_decided_in_this_method": false}, "notes_on_the_results": {"notes": ["The remaining notes are on the crystal's structure and ground state.", "The crystal's relaxation moved far from the starting structure.", "Another structure of this formula, one built by analogy with a form of Zr₂Ni₂In, in space group P4/mbm, lies 61 meV per atom below the crystal.", "The magnetic order is undecided, since the lowest states are too close to rank with confidence."]}, "run_times": {"this_property": ["Our DFT code, r²SCAN single point with Bader charges (5 atoms, 936 k-points, spin-polarised): 52 s on 4 vCPUs (AMD EPYC)."]}}